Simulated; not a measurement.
{"formula": "ZrS2", "space_group": "P-3m1", "property": "point defect", "of": {"defect": "N on S's site"}, "method": {"name": "HSE06 supercell at one k-point, with the atoms relaxed from where r²SCAN+rVV10 left them after a search in PBEsol, and corrected for its size, with r²SCAN+rVV10's changes of energy in a larger supercell of 108 atoms", "program": "VASP 6.6.1, with our DFT code for the band gap and the permittivities, and pydefect 0.10.1 for the correction", "known_error": "Only two deep acceptors' levels were checked, which were 0.06 and 0.13 eV deeper than measured; those tests had no larger supercell and no relaxation in the hybrid."}, "notes": ["Charges from +1 to −1 were calculated, in a supercell of 54 atoms whose images lie 11.0 Å apart. There, at one mean-value k-point, away from Γ, VASP relaxed ten defect structures with PBEsol, and then, with r²SCAN+rVV10, the best at each charge that the defect held. A relaxation stops, often at its first step in the second functional, once it is predicted to gain under 4 meV more in the first or 8 meV in the second, and that gain is counted. One that runs out of steps may have up to 50 meV left. The size correction (after Kumagai and Oba) uses a static permittivity of 6 to 43 by axis.", "Only the nearest neighbours are listed, so longer bonds may be left out.", "The remaining notes are on the crystal's structure and ground state.", "The gap in r²SCAN+rVV10 is typically 20 to 30% too narrow, by our tests."], "caution": "Some of these results are doubtful; see the notes after them.", "structure": {"cell": {"a": 3.674, "c": 5.862}, "sites": [["Zr", "1a", 0, 0, 0], ["S", "2d", "1/3", "2/3", 0.2461]], "relaxed_in": "r²SCAN+rVV10", "starting_structure": "a calculated one from the Materials Project"}, "values": {"host_band_gap_eV": 1.71, "stable_charges": [1, -1], "further_charges_may_be_stable": true, "transition_levels": [{"charges": "+1/-1", "above_valence_band_eV": 0.06, "below_conduction_band_eV": 1.65}]}, "ground_state": {"method": "r²SCAN+rVV10", "program": "our DFT code", "energy_above_hull_meV_per_atom": 0, "magnetic_order": "none"}, "notes_on_the_results": {"notes": ["VASP then relaxed the perfect cell and four of the defect's structures in HSE06, on the same lattice but without dispersion forces. The perfect cell's atoms moved by up to 0.02 Å, which gained 0.06 eV, and the defect's structures were given the same moves beforehand. The valence-band top is the perfect cell's highest level, moved by r²SCAN's step from its k-point to the true top. The gap of 1.71 eV is HSE06's by our DFT code on r²SCAN's structure, plus the 0.04 eV by which relaxing widened it at the cell's k-point.", "With r²SCAN+rVV10, VASP also relaxed the states that are stable or nearly so in a larger supercell, of 108 atoms whose images lie 14.0 Å apart, and corrected them likewise. That changed their energies by −0.03 eV at +1 and −0.07 eV at −1. HSE06 wasn't run in that cell, and its energies at those charges are given the same changes.", "As the Fermi level rises through the gap, the defect's charge goes from +1 to −1. (+1/−1) lies 0.06 eV above the valence-band top and 1.65 eV below the conduction-band bottom. It takes more than one electron at once, but there the charge 0 lies 0.04 eV higher by a hydrogen-like estimate, so near that a negative U isn't shown.", "Counting from the valence-band top, the study from r²SCAN+rVV10's energies, in HSE06's gap of 1.67 eV on r²SCAN's structure, has (0/−1) shallow, about 0.023 eV from the valence-band top by a hydrogen-like model.", "At a charge of −1, it has 3 Zr at 2.05 Å, where S had 3 Zr at 2.56 Å, and lies 0.7 Å off the site. At a charge of +1, it has 1 S at 1.81 Å and 3 Zr at 2.10 to 2.50 Å, where S had 3 Zr at 2.56 Å, and lies 1.4 Å off the site.", "The defect's own relaxation in HSE06 gained 0.01 eV at +1, 0.01 eV at 0 and 0.01 eV at −1.", "A charge of 0 came out stable in r²SCAN, and here its energy is only an estimate, so the level that skips it may be false.", "The level (+1/−1) lies so near the valence-band top that the charge +1 may not be stable."]}, "run_times": {"this_property": ["Our DFT code, r²SCAN single point, 2 runs (3 atoms): 5 s (144 k-points) and 6 s (700 k-points) on 4 vCPUs (AMD EPYC).", "Our DFT code, r²SCAN single point with band energies, 3 runs (3 atoms): from 3 s (144 k-points, bands at 41 k-points) to 6 s (144 k-points, bands at 127 k-points) on 4 vCPUs (AMD EPYC), summing to 13 s.", "Our DFT code, HSE06 single point with band energies (3 atoms, 288 k-points, bands at 3 k-points): 21 s on 16 vCPUs (AMD EPYC).", "Our DFT code, r²SCAN DFPT Γ-point phonons, permittivity and Born charges with their ground state (3 atoms, 288 k-points, 288-point k-mesh for the density and further k-points of its own for the field's response): 17 s on 4 vCPUs (AMD EPYC).", "pydefect, finite-size charge corrections, 19 runs: 2 to 4 s each on 4 vCPUs, summing to 42 s.", "Its runs, timed or not, include those on the perfect crystal, and the semilocal search for the defect's structures."]}}